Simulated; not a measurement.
{"fragment": "SiBrCH3", "formula": "SiCH3Br", "face": "C54-TiSi₂(131)", "about": "Part of a network of reactions for the thermal atomic layer deposition of TiSi2 on itself. The slab was cut from the crystal at rev-vdW-DF2's lattice (a = 4.805, b = 8.267, c = 8.541 Å), and is 7.5 Å thick, with its lowest 50% of atoms held and Si and Ti outermost. In rev-vdW-DF2 its surface energy is 10% above that of the lowest face that was tried, (111), at chemical potentials midway between those of the film's equilibria with its two neighbouring solids. In rev-vdW-DF2's tests of this slab with Cl, CO and an adatom, a finer k-mesh than the energies' moved an energy of adsorption by up to 0.01 eV (0.8%), a wider cell (where the site was the same) by 0.008 eV (0.5%), and more held layers by 0.01 eV (0.7%), where the percentages are of those energies' mean size. By rev-vdW-DF2's static energies this ending would take up more Si even at the film's Si-poor limit, so a lone fragment here binds to a face that would probably be partly covered. The film is taken to be this form of the crystal, though it may grow in another, or be amorphous.", "method": "Plane-wave PAW DFT. rev-vdW-DF2 made the structures and vibrations, from starts that learned potentials proposed, and r²SCAN+rVV10, optB88-vdW and RPBE are single points on those structures. optB88-vdW is close kin to rev-vdW-DF2, so their agreement shows little, and RPBE has no dispersion, so it binds large fragments too weakly. A star marks what is adsorbed. Each fragment is alone in its cell on a clean face, where a film that grows is crowded and rough. Energies are electronic, with no zero-point energy unless they say so. The slab is Ti24Si48, with its lowest 36 atoms held, in a cell of 1.11 nm² by 25 Å, with a dipole correction. Its k-mesh is 2×2 shifted for structures and 3×3 shifted for energies, which are extrapolated from a Gaussian smearing of 0.2 eV. Each energy had a search for lower electronic states. rev-vdW-DF2's also tested for a magnet, and the other methods have spin only where it found one. Free molecules and solids were relaxed in rev-vdW-DF2 too, in cells and meshes of their own, and each method has one cutoff for them and the slab. Atoms count as bonded within 1.22 times the sum of their covalent radii plus 0.1 Å, and hollows of different stacking aren't told apart. Wavenumbers are with the slab held still, so by the reduced mass the stretch of a bond to one of its atoms is too low, by up to about half where that atom is much the lighter.", "search": "The learned potential PET-MAD relaxed 112 starts, which were made by docking it at random sites. It then tried 64 changes to the lowest. Another learned potential relaxed 144 more starts. DFT relaxed 5 of the proposed structures.", "known_errors": ["Against 9 binding energies of H, O and small molecules on Ru, Rh and Ir, derived from measurements, the mean absolute error was 0.33 eV (29% of the mean size) in rev-vdW-DF2, 0.49 (43%) in r²SCAN+rVV10, 0.33 (29%) in optB88-vdW and 0.29 (25%) in RPBE. In rev-vdW-DF2, all of them were too strong. RPBE's error is mostly that of NH₃ and two alkanes, which it binds too weakly or not at all. In rev-vdW-DF2, 7 differences between them of over 0.2 eV (0.61 on average) were 25% off, and 100% had the right sign. So rev-vdW-DF2 missed our pass mark (0.2 eV and 25%, with differences under 50% off and 85% right in sign). Trends between faces are barely tested. No measured case had a halogen, a precursor or a large ligand, or was on Mo or a compound.", "A random 75 early fragments were searched again, about three times as hard and from another seed. In rev-vdW-DF2 that found a state over 0.1 eV lower (3% of a mean formation energy) in 6 of them, by at most 0.8 eV. The larger ones among them had had about 50 to 65 starts on PET-MAD, where later ones have 112."], "first_starts_that_became_something_else_on_PET-MAD": {"SiCH3* + Br*": 72}, "formation_energy_eV": {"reaction": "CH4(g) + SiH4(g) + HBr(g) → SiBrCH3* + 3 H2(g)", "rev-vdW-DF2": -1.92, "r²SCAN+rVV10": -1.89, "optB88-vdW": -1.9, "RPBE": -0.96, "range": "0.96 eV, 58% of their mean size (0.03 eV without RPBE)", "signs": "agree"}, "in_rev-vdW-DF2": {"bonded": "Si to 1 Si and 2 Ti; Br to 1 Ti", "bonds_to_the_slab_Å": {"Si5–Ti(s)": [2.4, 3.12], "Si5–Si(s)": [2.45], "Br6–Ti(s)": [2.52]}, "own_bonds_Å": {"C1–H2": 1.1, "C1–H3": 1.1, "C1–H4": 1.1, "C1–Si5": 1.89, "Si5–Br6": 2.66}, "bader_charge_e": -0.45, "bader_charges_e": {"C1": -0.71, "H2": 0.02, "H3": 0.03, "H4": 0.04, "Si5": 0.73, "Br6": -0.57}, "work_function_eV": {"clean": 4.38, "with_it": 4.23}, "d_band_centre_of_the_bonded_atoms_when_clean_eV": 1.09, "largest_move_of_a_slab_atom_Å": 0.14, "wavenumbers_cm-1": "34 38 75 126 143 158 174 190 266 677 736 755 1211 1386 1394 2940 3017 3037", "poses_and_their_eV_above_it_on_the_structures_mesh": [["Si to 1 Si and 2 Ti; Br to 1 Ti", 0.0], ["Si to 1 Si and 1 Ti; Br to 1 Ti", 0.05], ["Si to 2 Si and 2 Ti; Br to 1 Ti", 0.3], ["Si to 2 Si and 1 Ti; Br to 1 Ti", 0.54]], "structure_Å": "C1 0.00 0.00 3.30; H2 0.69 -0.85 3.18; H3 -0.74 -0.25 4.07; H4 0.57 0.88 3.62; Si5 -0.85 0.28 1.64; Br6 -2.06 2.46 2.57; Ti(s) -1.23 -0.36 -0.64; Ti(s) -2.17 2.61 0.06; Si(s) 0.49 1.45 -0.03"}, "doubts": ["Some of these results are doubtful; see the notes after them."], "notes_on_the_results": {"doubts": ["In DFT 1 of its 5 starts didn't stay whole, and the lowest of those became SiCH3* + Br*, so this minimum may be a high and short-lived one, whose energy is no guide to how strongly the face binds it."]}, "run_times": ["a search for a fragment's poses with the learned potential PET-MAD (78 atoms): 607 s on 16 vCPUs (Intel Xeon).", "relaxations with a learned potential, and not DFT (78 atoms): 29 s on one shared H100.", "rev-vdW-DF2 relaxation of a slab, 6 runs (72 to 78 atoms): 31 to 269 s each on 16 vCPUs (AMD EPYC, Intel Xeon).", "rev-vdW-DF2 single point on a slab, with a search for lower electronic states, 4 runs (72 to 78 atoms): 14 to 391 s each on 16 vCPUs (AMD EPYC, Intel Xeon).", "r²SCAN+rVV10 single point on a slab, with a search for lower electronic states, 2 runs (72 to 78 atoms): 104 to 200 s each on 16 vCPUs (AMD EPYC, Intel Xeon).", "optB88-vdW single point on a slab, with a search for lower electronic states, 2 runs (72 to 78 atoms): 31 to 38 s each on 16 vCPUs (AMD EPYC).", "RPBE single point on a slab, with a search for lower electronic states, 2 runs (72 to 78 atoms): 40 to 92 s each on 16 vCPUs (Intel Xeon).", "rev-vdW-DF2 force constants of an adsorbate by finite differences in the DFT code (78 atoms): 1,536 s on 16 vCPUs (Intel Xeon)."]}